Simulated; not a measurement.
{"formula": "Cu2Cd0.875Zn0.125GeS4", "space_group": "Pmn2_1", "property": "random alloy", "of": {"alloy": "Cu2Cd1-xZnxGeS4", "x": 0.125}, "method": {"name": "r²SCAN on a special quasirandom cell of 128 atoms, at 0 K and without the entropy of mixing; the gap is HSE06's without spin–orbit coupling, self-consistent on one k-point, plus what a dense mesh adds in the end members, and with degenerate band edges averaged", "program": "The DFT code, and icet 4.0 for the arrangement", "known_error": "In our tests on 80 compounds of Cu or Ag, HSE06 missed the measured gap by 0.35 eV on average, and was usually too narrow."}, "notes": ["In our tests two codes' mixing energies differed by up to 1.3 meV per atom, which here would be 0.10 eV in the interaction parameter.", "The cell holds only 2 Zn atoms, so it is a rough stand-in for a random alloy, above all for the bowing.", "The distances are means over each shared site's 4 nearest atoms."], "structure": {"cell": {"a": 7.662, "b": 6.53, "c": 6.279}, "sites": [["Cu", "4b", 0.2493, 0.1717, 0], [{"Cd": 0.875, "Zn": 0.125}, "2a", 0, 0.3427, 0.4973], ["Ge", "2a", 0, 0.6762, 0.9952], ["S", "2a", 0, 0.3446, 0.8988], ["S", "2a", 0, 0.7014, 0.3528], ["S", "4b", 0.232, 0.844, 0.8636]], "relaxed_in": "r²SCAN", "starting_structure": "one between the relaxed Cu2CdGeS4 and Cu2ZnGeS4, both begun in the structure of Cu2CdGeS4, which is a measured one from the Crystallography Open Database"}, "values": {"band_gap_eV": 1.69, "band_gap_with_spin_orbit_eV": 1.68, "gap_type": "direct", "valence_top_at": "Γ", "conduction_bottom_at": "Γ", "bowing_at_this_x_eV": 0.01, "end_members_gaps_in_this_structure_eV": {"Cu2CdGeS4": 1.68, "Cu2ZnGeS4": 1.77}, "mixing_energy_meV_per_atom": 1.5, "interaction_parameter_eV_per_shared_site": 0.11, "formation_energy_eV_per_atom": -0.524, "density_g_per_cm3": 4.59, "volume_Å3_per_atom": 19.63, "volume_above_vegards_law_percent": 0.0, "mean_nearest_neighbour_distances_Å": {"Cd–S": 2.54, "Zn–S": 2.38}}, "ground_state": {"method": "r²SCAN", "program": "dft", "energy_above_hull_meV_per_atom": 2}, "notes_on_the_results": {"notes": ["The structure is the supercell's average, in Cu2CdGeS4's symmetry, and the atoms lie up to 0.16 Å from its sites. A learned potential took the relaxation's first steps, and DFT finished it.", "The formation energy is relative to fcc Cu, hcp Cd, hcp Zn, diamond Ge and orthorhombic S₈."]}, "run_times": {"this_property": ["r²SCAN single point (16 atoms, 36 k-points, spin-polarised): 7 s on 16 vCPUs (AMD EPYC).", "r²SCAN single point, 2 runs (16 atoms): 37 s (120 k-points) and 46 s (128 k-points) on 4 vCPUs (Intel Xeon 6975P-C).", "r²SCAN relaxation (16 atoms, 72 k-points, 4 steps): 25 s on 4 vCPUs (AMD EPYC 9R45).", "r²SCAN single point with band energies, 2 runs (16 atoms, 72 k-points): 19 s (bands at 4 k-points) and 41 s (bands at 95 k-points) on 4 vCPUs (AMD EPYC 9R45).", "The learned potential PET-MAD, first guess at the structure, which DFT may not use (16 atoms): 10 s on 4 vCPUs (AMD EPYC).", "r²SCAN single point, 7 runs (16 atoms): from 47 s (36 k-points, spin-polarised) to 65 s (192 k-points) on 4 vCPUs (Intel Xeon), summing to 6.5 min.", "r²SCAN relaxation, 2 runs (4 steps): 25 s (16 atoms, 72 k-points) and 6.4 min (128 atoms, 2×2×2 k-mesh) on 16 vCPUs (Intel Xeon).", "r²SCAN relaxation, 2 runs (16 atoms): 27 s (24 k-points, 5 steps) and 29 s (36 k-points, 2 steps) on 4 vCPUs (Intel Xeon).", "r²SCAN single point with band energies, 2 runs: 23 s (16 atoms, 96 k-points, bands at 95 k-points) and 65 s (128 atoms, 1 k-point, bands at 1 k-point) on 16 vCPUs (Intel Xeon).", "r²SCAN single point with band energies, 3 runs (16 atoms): from 26 s (8 k-points, bands at 3 k-points) to 44 s (96 k-points, bands at 4 k-points) on 4 vCPUs (Intel Xeon), summing to 97 s.", "The learned potential PET-MAD, relaxations of the shaken end members, with the choice of their supercell (128 atoms): 41 s on 4 vCPUs (AMD EPYC).", "HSE06 single point with band energies, 4 runs (16 atoms, bands at 3 k-points): from 46 s (8 k-points) to 69 s (54 k-points) on 16 vCPUs (Intel Xeon), summing to 3.8 min.", "icet and the learned potential PET-MAD, search for a special quasirandom structure, and its relaxation to start DFT from (128 atoms): 36 s on 4 vCPUs (Intel Xeon).", "r²SCAN+SOC single point with band energies, 2 runs (16 atoms, 8 k-points, bands at 3 k-points): 73 to 83 s each on 4 vCPUs (Intel Xeon).", "HSE06 single point with unfolded bands (128 atoms, 1 k-point, bands at 1 k-point): 37 min on 32 vCPUs (Intel Xeon).", "Together these used 24 vCPU-hours.", "Its runs, timed or not, include those on its pure end members."]}}